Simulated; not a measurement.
{"formula": "Cs3TlO2", "space_group": "Pmmn", "property": "Bader charges", "method": {"name": "r²SCAN+rVV10, with Bader's analysis of the density", "program": "our DFT code", "known_error": "In our tests on over 100 crystals, our DFT code's and VASP's mean charges of an element differed by 0.01 e in the median, and by about 0.3 e at most, in perchlorates, where our DFT code's match a calculation with all the electrons."}, "notes": ["A Bader charge is not an oxidation state: in a salt it's usually smaller, and in an alloy it also counts how the atoms share the space.", "Our own script averages the atoms' charges, and gives any maximum of the density on a bond between two like atoms of a non-metal or metalloid to those atoms.", "The values leave out spin–orbit coupling."], "caution": "The crystal's structure or ground state is in some doubt; see the notes after the results.", "values": {"mean_charges_e": {"Cs": 0.76, "Tl": 0.34, "O": -1.31}, "mean_basin_volumes_Å3": {"Cs": 37.0, "Tl": 39.9, "O": 17.1}}, "structure": {"origin_choice": 2, "cell": {"a": 4.216, "b": 12.99, "c": 6.752}, "sites": [["Cs", "2a", 0.25, 0.25, 0.1143], ["Cs", "4e", 0.25, 0.5019, 0.7537], ["Tl", "2b", 0.25, 0.75, 0.3314], ["O", "4e", 0.25, 0.6254, 0.1072]], "relaxed_in": "r²SCAN+rVV10", "starting_structure": "a calculated one from the Alexandria database"}, "ground_state": {"method": "r²SCAN+rVV10", "program": "our DFT code", "energy_above_hull_meV_per_atom": 0, "magnetic_order": "none"}, "notes_on_the_results": {"notes": ["The remaining notes are on the crystal's structure and ground state.", "The crystal's relaxation began in space group P-1 with 12 atoms in the primitive cell, and ended within 0.03 Å of the higher symmetry of space group Pmmn.", "An estimate puts this formula's other structure higher. It rests on a stored DFT result in our DFT code's r²SCAN, shifted by a fit to the scale of our DFT code's r²SCAN+rVV10. Only the shift depends on a structure that a learned potential relaxed.", "At its size, the gap in r²SCAN+rVV10 is typically 20 to 40% too narrow, by our tests, and can be under half the real one."]}, "run_times": {"this_property": ["Our DFT code, r²SCAN+rVV10 single point with Bader charges (12 atoms, 96 k-points): 8 s on 16 vCPUs (AMD EPYC)."]}}